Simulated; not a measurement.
{"formula": "Pb2Nb2O3(SeO3)4", "space_group": "C2/c", "property": "relaxed structure and ground state", "method": {"name": "vdW-DF-cx", "program": "VASP 6.6.1", "in_general": "The crystal is relaxed with density functional theory in VASP, a plane-wave PAW code, using vdW-DF-cx, a nonlocal van der Waals functional, with spin. DFT starts from a learned potential's guess (PET-MAD or PET-OMat) where that lies near the starting structure, and from the starting structure too where the guess goes far. A few collinear magnetic orders are tried wherever a moment survives, and the relaxation keeps the starting symmetry unless such an order lowers it. All this is at 0 K, for perfectly ordered crystals, without zero-point energy, spin–orbit coupling or a Hubbard U. VASP gives the energies, forces and stresses, and our own optimiser moves the atoms and the cell, with the stress corrected for the finite cutoff.", "caveats": ["Spin–orbit coupling, which is left out, may narrow this gap. In our tests on 186 insulators with lead, pooled over methods from PBE and r²SCAN to hybrids and G₀W₀, it took 0.3 eV off the gap in the median, and up to 1.4."]}, "structure": {"cell": {"a": 26.638, "b": 7.016, "c": 7.668, "beta": 94.01}, "sites": [["Pb", "8f", 0.2031, 0.115, 0.3099], ["Nb", "8f", 0.0713, 0.4919, 0.2386], ["Se", "8f", 0.079, 0.0687, 0.5133], ["Se", "8f", 0.1883, 0.3901, 0.9394], ["O", "4e", 0, 0.4944, 0.25], ["O", "8f", 0.0739, 0.2262, 0.6905], ["O", "8f", 0.0753, 0.2193, 0.3306], ["O", "8f", 0.0762, 0.4276, 0.0106], ["O", "8f", 0.1407, 0.0137, 0.5297], ["O", "8f", 0.1489, 0.4939, 0.2802], ["O", "8f", 0.2178, 0.2316, 0.8124], ["O", "8f", 0.2339, 0.435, 0.4531]], "relaxed_in": "vdW-DF-cx", "starting_structure": "a measured one from the Crystallography Open Database", "before_relaxation": {"space_group": "C2/c", "cell": {"a": 26.493, "b": 7.001, "c": 7.686, "beta": 94.5}, "sites": [["Pb", "8f", 0.2024, 0.1119, 0.3125], ["Nb", "8f", 0.071, 0.4913, 0.2371], ["Se", "8f", 0.0787, 0.0733, 0.5139], ["Se", "8f", 0.1888, 0.391, 0.938], ["O", "4e", 0, 0.4969, 0.25], ["O", "8f", 0.074, 0.2281, 0.6875], ["O", "8f", 0.0751, 0.2215, 0.3364], ["O", "8f", 0.0747, 0.4265, 0.0152], ["O", "8f", 0.1396, 0.0171, 0.532], ["O", "8f", 0.1481, 0.4935, 0.2856], ["O", "8f", 0.2171, 0.2339, 0.8131], ["O", "8f", 0.2345, 0.4374, 0.4517]]}}, "values": {"volume_Å3_per_atom": 15.54, "density_g_per_cm3": 5.37, "formation_energy_eV_per_atom": -1.511, "band_gap_eV": 2.67, "least_direct_gap_eV": 2.67, "magnetic_order": "none"}, "measured": ["Measured at an unlisted temperature: a = 26.493 Å, b = 7.001 Å, c = 7.686 Å and β = 94.50° (Li et al., Inorganic Chemistry, 2010; COD 4315915). The relaxed volume is 0.6% larger. In the measured cell, the relaxed fractional coordinates put every atom within 0.06 Å of its measured place."], "notes_on_the_results": {"notes": ["Relaxed Pb₂Nb₂O₃(SeO₃)₄: space group C2/c, 46 atoms in the primitive cell, 15.54 Å³ per atom, 5.37 g/cm³", "Neighbours: Pb has 8 O at 2.41 to 3.03 Å [1 more O at 3.50 Å]. Nb has 6 O at 1.82 to 2.16 Å [NbO₆ octahedron, uneven bonds, angles 82 to 101°]. Se1 and Se2 have 3 O at 1.69 to 1.76 Å [SeO₃ trigonal pyramid]. O1 has 2 Nb at 1.91 Å (179° apart). O2, O3 and O6 have 1 Se at 1.75 to 1.76 Å and 1 Nb at 2.01 to 2.07 Å (Se–O–Nb 131 to 147°). O4 has 2 Nb at 1.82 and 2.16 Å (149° apart). O5 and O7 have 1 Se at 1.69 to 1.71 Å and 2 Pb at 2.46 to 2.77 Å. O8 has 1 Se at 1.73 Å and 3 Pb (1 at 2.41, 1 at 2.61 and 1 at 2.99 Å). The shortest Nb–Nb distance is 3.81 Å.", "Formation energy: −1.511 eV per atom, from fcc Pb (space group Fm-3m), bcc Nb (space group Im-3m), trigonal Se (space group P3_121) and O₂ molecules.", "Magnetism: no moments survive from a start with parallel spins.", "Band gap (vdW-DF-cx): 2.67 eV, direct, at a point near k = (0.82, 0.43, 0). The valence bands are as high at a point near k = (0.61, 0.41, −0.15), to within 0.01 eV. Spin–orbit coupling, which is left out, may narrow this gap. In our tests on 186 insulators with lead, pooled over methods from PBE and r²SCAN to hybrids and G₀W₀, it took 0.3 eV off the gap in the median, and up to 1.4. Here k is in the reciprocal axes of the conventional cell."]}, "run_times": {"this_calculation": ["The learned potential PET-MAD, first guess at the structure, which DFT may not use (46 atoms): 17 s on 4 vCPUs (AMD EPYC).", "VASP, vdW-DF-cx single point, 2 runs (46 atoms): 4.2 min (9 k-points, spin-polarised, light settings) and 11 min (36 k-points) on 32 vCPUs.", "The learned potential PET-OMat, finite-difference Hessian to precondition DFT's relaxation (46 atoms): 12 s on 4 vCPUs (Intel Xeon).", "VASP, vdW-DF-cx relaxation (46 atoms, 9 k-points, 5 steps): 15 min on 32 vCPUs (Intel Xeon).", "VASP, vdW-DF-cx single point with band energies (46 atoms, 15 k-points, bands at 125 k-points): 44 min on 32 vCPUs (Intel Xeon).", "Together these used 40 vCPU-hours."]}}